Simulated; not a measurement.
{"formula": "CaNi(SO4)2", "space_group": "C2/m", "property": "altermagnetism and spin splitting", "method": {"name": "r²SCAN+U (U = 2.4 eV on Ni)", "program": "dft", "known_error": "Its classing of a given order agreed with a second analysis for all 137 antiferromagnets in our tests, so it is as sure as the calculated order and structure."}, "notes": ["In the calculated order, spins are opposed in half of the Ni–Ni pairs at 4.77 Å and in all at 5.22 Å. The real crystal's pattern can be another.", "The remaining notes are on the crystal's structure and ground state.", "In our tests on oxides of divalent Mn or Ni, the gap in r²SCAN with a U was mostly too narrow, by up to 1.8 eV.", "r²SCAN+U can choose the wrong magnetic order, or give one to a crystal that really has none."], "values": {"is_altermagnet": false, "largest_spin_moment_within_a_sphere_μB": 1.73}, "structure": {"cell": {"a": 7.978, "b": 5.217, "c": 6.996, "beta": 92.4}, "sites": [["Ca", "2a", 0, 0, 0], ["Ni", "2c", 0, 0, 0.5], ["S", "4i", 0.3636, 0, 0.7251], ["O", "4i", 0.248, 0, 0.5589], ["O", "4i", 0.2827, 0, 0.91], ["O", "8j", 0.0272, 0.2667, 0.2799]], "relaxed_in": "r²SCAN+U (U = 2.4 eV on Ni)", "starting_structure": "a calculated one from the Alexandria database"}, "ground_state": {"method": "r²SCAN+U", "program": "dft", "energy_above_hull_meV_per_atom": 15, "magnetic_order": "antiferromagnetic"}, "notes_on_the_results": {"notes": ["It isn't an altermagnet, since a translation takes one spin's atoms to the other's, which makes the two spins' bands the same at every k-point. None of the orders that were searched is one."]}}